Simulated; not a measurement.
{"formula": "C32H36Cl2N4O4Ru", "space_group": "P-1", "property": "refractive index and optical absorption", "method": {"name": "r²SCAN+rVV10 by independent particles, moved to HSE06's gap, without excitons, local fields, phonons or spin–orbit coupling", "program": "dft", "known_error": "In our tests on three crystals of molecules or rare-gas atoms the refractive index was 6 to 9% too high, partly because their relaxed cells are denser than the measured ones."}, "notes": ["The onsets rest on HSE06's gap, which is too narrow in such crystals, and leave out excitons, which lower a real edge and so take back much of that error, or reverse it. In our two tests, that gap lay 0.3 and 0.4 eV above the measured edge of absorption.", "Coordinates of k are in the reciprocal axes of the conventional cell."], "caution": "Some of these results are doubtful; see the notes after them.", "values": {"refractive_index_at_long_wavelengths": 1.9, "electronic_permittivity": 3.6, "refractive_index_at_589_nm": 2.12, "refractive_index_at_589_nm_by_polarisation": {"at 36° from c": 1.73, "at 36° from a": 2.09, "at 35° from b": 2.46}, "birefringence_at_long_wavelengths": 0.4, "birefringence_at_589_nm": 0.727, "abbe_number": null, "onset_of_direct_absorption_at_1_per_μm_eV": 2.26, "onset_above_band_gap_eV": 0.33, "onset_of_direct_absorption_at_10_per_μm_eV": 2.3, "direct_absorption_at_589_nm_per_μm": 0.25, "efficiency_of_an_ideal_solar_cell_0.5_μm_thick_by_direct_absorption_percent": 14.7}, "structure": {"cell": {"a": 8.543, "b": 8.813, "c": 10.109, "alpha": 91.37, "beta": 104.85, "gamma": 93.76}, "sites": [["N", "2i", 0.0527, 0.2068, 0.1093], ["N", "2i", 0.2425, 0.9897, 0.1005], ["H", "2i", 0.0161, 0.7524, 0.458], ["H", "2i", 0.0532, 0.4397, 0.8399], ["H", "2i", 0.0598, 0.8029, 0.6339], ["H", "2i", 0.1416, 0.675, 0.9876], ["H", "2i", 0.1282, 0.6299, 0.5799], ["H", "2i", 0.1547, 0.0215, 0.4389], ["H", "2i", 0.2056, 0.5696, 0.346], ["H", "2i", 0.222, 0.0533, 0.6176], ["H", "2i", 0.2405, 0.9821, 0.858], ["H", "2i", 0.2664, 0.336, 0.6215], ["H", "2i", 0.3676, 0.055, 0.5179], ["H", "2i", 0.3704, 0.3404, 0.3687], ["H", "2i", 0.3501, 0.4265, 0.9264], ["H", "2i", 0.3758, 0.5084, 0.6906], ["H", "2i", 0.4151, 0.0899, 0.2704], ["H", "2i", 0.3901, 0.8253, 0.3032], ["H", "2i", 0.4583, 0.3826, 0.5921], ["H", "2i", 0.4887, 0.3019, 0.1354], ["Ru", "1a", 0, 0, 0], ["C", "2i", 0.019, 0.4625, 0.1775], ["C", "2i", 0.0312, 0.6687, 0.9055], ["C", "2i", 0.1073, 0.7478, 0.556], ["C", "2i", 0.1632, 0.4683, 0.2803], ["C", "2i", 0.197, 0.2149, 0.2069], ["C", "2i", 0.253, 1.002, 0.5289], ["C", "2i", 0.2541, 0.3423, 0.2944], ["C", "2i", 0.2603, 0.8341, 0.5446], ["C", "2i", 0.295, 0.0907, 0.2007], ["C", "2i", 0.3476, 0.8749, 0.0915], ["C", "2i", 0.3803, 0.8385, 0.9656], ["C", "2i", 0.3885, 0.3887, 0.6683], ["C", "2i", 0.4218, 0.7991, 0.2084], ["C", "2i", 0.4348, 0.342, 0.9201], ["C", "2i", 0.4684, 0.3095, 0.7949], ["C", "2i", 0.4887, 0.728, 0.9622], ["O", "2i", 0.3147, 0.9047, 0.8476], ["O", "2i", 0.3828, 0.7696, 0.5444], ["Cl", "2i", 0.0485, 0.1265, 0.8045]], "relaxed_in": "r²SCAN+rVV10", "starting_structure": "a measured one from the Crystallography Open Database"}, "ground_state": {"method": "r²SCAN+rVV10", "program": "dft", "energy_above_hull_meV_per_atom": 177, "magnetic_order": "none"}, "notes_on_the_results": {"notes": ["Every transition is moved up by 0.91 eV, which makes the least direct gap 1.96 eV, as in HSE06. The band gap in HSE06 is 1.93 eV, and without phonons nothing is absorbed between the two.", "The transition across r²SCAN+rVV10's least direct gap, at the zone-boundary point k = (0.5, −0.5, 0), is forbidden or nearly so: its Kane energy 2|p|²/m is under 0.01 eV. No transition at that point up to 3.0 eV higher has a mean Kane energy of 1 eV.", "Some polarisation reaches 1 per μm at 2.03 eV, and each has done so by 3.52 eV. But they don't all reach it at once until 4.08 eV.", "Up to 9 eV, the mean ε₂, smoothed by 0.1 eV, has 8 peaks, of which the lowest in energy and the most prominent are 1.6 at 2.5 eV, 1.9 at 3.4 eV, 2.3 at 5.2 eV and 2.9 at 6.0 eV.", "Light of 589 nm lies above the direct gap, so the index there is the real part of a complex one, which we haven't tested and which can change fast with the wavelength. The mean index rises by 0.1971 from 656 to 486 nm, for an Abbe number of 5.7, which doesn't count, since the crystal absorbs at or near those wavelengths.", "Sunlight (AM1.5G) offers 16.2 mA/cm² above the band gap of 1.93 eV, of which a film 500 nm thick on a mirror, with no reflection at its front, absorbs 9.9. With only the radiative loss of a perfect absorber with that gap, a film's efficiency would be 14.7%.", "The remaining notes are on the crystal's structure and ground state.", "Its volume ends 8% smaller than in the measured structure from which it began. The calculation leaves out thermal and zero-point expansion.", "In our tests on crystals of molecules, so narrow a gap in r²SCAN+rVV10 was typically 25 to 40% narrower than HSE06's."]}, "run_times": {"this_property": ["HSE06 single point with band energies (79 atoms, 12 k-points, bands at 6 k-points): 44 s on 32 vCPUs (Intel Xeon).", "r²SCAN+rVV10 single point with independent-particle optics (79 atoms, 24 k-points, 307 bands, k·p interpolation between the k-points): 1.8 min on 16 vCPUs (Intel Xeon).", "r²SCAN+rVV10 single point with independent-particle optics (79 atoms, 24 k-points, 1 k-point for the optics, 98 empty bands): 53 s on 16 vCPUs (Intel Xeon).", "Together these used 66 vCPU-minutes."]}}